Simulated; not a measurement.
{"material": "amorphous Hf₄₆Al₂₆La₁₅Zr₁₃ oxynitride with 34% N", "nominal_atomic_percent": {"Al": 10.26, "Hf": 18.15, "La": 5.92, "N": 20.58, "O": 39.96, "Zr": 5.13}, "how_its_cells_were_made": "The learned potential PET-MAD-S 1.6 cooled 6 melts of about 100 atoms (starting temperature 4300 to 4500 K) at 94 to 98 K/ps, with its pressure corrected to DFT's, to 45% of their starting temperature, and then to 300 K in a few ps. VASP, in r²SCAN+rVV10 without spin, then relaxed each glass's atoms and volume at 0 K. Springs kept the hot anions from pairing. So fast a quench leaves more disorder than a real glass has, and the composition may really crystallise or unmix.", "cell": "Number 6 of 6. One cell's values scatter about the glass's.", "atoms_in_the_cell": {"Al": 11, "Hf": 18, "La": 6, "N": 21, "O": 40, "Zr": 5}, "structure": {"method": "A learned potential's quench, last relaxed in r²SCAN+rVV10 by our DFT code.", "cubic_cell_side_angstrom": 11.026, "positions_angstrom": {"Al": [[6.54, 1.32, 2.53], [4.5, 5.78, 6.88], [8.82, 2.14, 8.19], [7.13, 9.35, 1.54], [8.05, 7.36, 8.82], [9.34, 10.92, 2.32], [10.56, 9.12, 8.77], [0.23, 6.81, 9.18], [0.58, 2.87, 3.33], [3.22, 10.96, 9.62], [6.37, 3.92, 1.22]], "Hf": [[6.32, 7.82, 6.3], [0.86, 4.93, 6.27], [10.24, 5.4, 3.92], [4.99, 8.67, 9.06], [2.92, 2.76, 4.91], [4.37, 10.75, 1.39], [5.62, 6.75, 1.11], [6.37, 4.92, 3.89], [8.02, 10.53, 7.26], [0.42, 3.69, 9.55], [6.31, 4.28, 9.46], [9.43, 2.91, 0.86], [0.5, 0.35, 0.34], [8.16, 4.97, 6.38], [6.5, 1.18, 10.31], [4.71, 0.06, 5.3], [1.38, 0.09, 3.68], [3.51, 2.89, 8.04]], "La": [[1.25, 8.14, 1.64], [0.61, 0.86, 6.87], [9.87, 8.57, 4.92], [2.38, 8.19, 6.45], [8.98, 6.48, 0.7], [3.02, 2.68, 0.81]], "N": [[7.72, 3.67, 8.0], [5.36, 2.29, 8.99], [4.68, 7.5, 7.51], [4.94, 4.72, 0.3], [2.15, 1.93, 2.92], [4.53, 2.34, 6.2], [9.92, 4.07, 5.7], [0.14, 10.34, 2.17], [7.4, 3.0, 0.02], [0.01, 6.64, 5.41], [2.59, 0.07, 0.34], [1.35, 4.38, 4.17], [4.73, 9.03, 5.25], [1.87, 3.07, 6.7], [9.67, 7.7, 9.59], [8.69, 1.31, 6.49], [9.97, 3.55, 2.69], [7.09, 5.51, 1.84], [11.01, 1.46, 4.52], [7.89, 0.73, 8.98], [6.01, 5.82, 5.79]], "O": [[2.43, 4.0, 9.73], [5.4, 8.94, 1.92], [2.24, 4.78, 1.42], [10.53, 6.89, 2.5], [8.27, 5.79, 4.34], [7.19, 3.41, 5.28], [4.95, 10.57, 10.29], [1.25, 6.69, 10.61], [5.03, 1.62, 1.18], [5.07, 6.48, 3.19], [5.32, 0.41, 3.46], [4.63, 4.72, 8.27], [8.54, 9.36, 2.53], [2.77, 0.6, 5.27], [10.02, 4.47, 10.69], [2.42, 7.39, 3.9], [10.51, 2.29, 8.57], [3.34, 9.67, 8.44], [2.52, 1.29, 8.76], [9.51, 0.89, 0.84], [4.18, 4.13, 3.94], [6.8, 0.01, 1.17], [0.87, 9.81, 5.23], [6.97, 8.81, 8.38], [2.81, 5.8, 6.34], [6.1, 0.15, 6.71], [8.23, 1.05, 3.21], [6.45, 3.09, 2.77], [8.15, 6.85, 7.14], [3.36, 7.02, 1.5], [4.49, 7.31, 10.37], [3.01, 9.89, 2.77], [7.73, 9.19, 5.68], [0.89, 8.11, 8.21], [0.5, 2.39, 0.18], [7.16, 8.02, 0.43], [9.92, 9.84, 7.31], [7.2, 6.08, 9.69], [0.28, 5.29, 8.29], [0.18, 10.38, 9.76]], "Zr": [[9.11, 2.32, 4.74], [3.12, 5.77, 10.79], [2.88, 5.47, 3.21], [4.16, 8.32, 3.49], [6.4, 2.2, 6.99]]}}, "density": {"method": "The volume that VASP's r²SCAN+rVV10 gave after the learned potential's quench.", "known_error": "It was 4% from the measured density (root mean square) in 45 oxide glasses and dense films.", "g_per_cm3": 7.1}, "thermal_conductivity": {"method": "Calculated by the harmonic theory of Allen and Feldman, in r²SCAN+rVV10 without spin, by our plane-wave PAW DFT code. That relaxed the cell's atoms again at its volume, to 0.003 eV/Å, and found its force constants by perturbation theory, at 500 eV and Γ. They were interpolated to 4×4×4 wavevectors, with the long-ranged forces of the Born charges. A mode's diffusivity sums its couplings to the others by the heat flux, and we gave that sum's delta function a Gaussian's standard deviation of 1.1 meV, which is four spacings of the lower half of the modes. The modes have Bose–Einstein statistics, and the structure is frozen at every temperature. Anharmonicity, the long free paths of sound waves, any electrons' heat and a film's interfaces are left out.", "known_error": "It usually reads low, and it failed its check on films. For about 55 bulk oxide glasses at room temperature, it gave a median 0.8 of the measured value, and 0.65 to 1.1 for eight in ten. About a quarter of those were measured as diffusivities, which we multiplied by our own heat capacities. For 19 oxide and nitride films the median was 0.8 too, but that range was 0.5 to 1.6, and it predicted the changes between one laboratory's films no better than assuming none. In–Zn and In–Ga–Zn oxides read 0.45 to 0.75, and no oxide of Hf or Zr could be checked. Other temperatures are nearly unchecked, and the cold values can be much lower still, as Si₃N₄'s was at 100 K.", "at_300_k_w_per_m_k": 0.727, "along_x_y_and_z_at_300_k_w_per_m_k": [0.746, 0.767, 0.667], "by_temperature_w_per_m_k": {"100 K": 0.357, "150 K": 0.491, "200 K": 0.593, "250 K": 0.67, "300 K": 0.727, "400 K": 0.799, "500 K": 0.84, "600 K": 0.865}}, "dielectric_response": {"method": "Perturbation theory in r²SCAN+rVV10 by our DFT code, on a shifted 2×2×2 mesh, with the ions' part from the harmonic modes at Γ. One soft mode can dominate that part in a cell.", "known_error": "These weren't themselves checked against measurements. In 356 oxide cells both constants were a median 2% above those of a method in VASP, whose static constant erred by about 25% against measured oxides. That one was 1.6 to 1.8 times too high for five of nine films with much La or Zr, and only 0.4 to 0.6 of the four highest measured constants, those of Nb₂O₅, SrTa₂O₆, LaLuO₃ and a bismuth borate.", "electronic_dielectric_constant": 4.88, "static_dielectric_constant": 20.0, "mean_born_charges_e": {"Al": 2.81, "Hf": 4.7, "La": 4.21, "N": -3.11, "O": -2.48, "Zr": 4.73}}, "run_times": ["r²SCAN+rVV10 relaxation, perturbation theory with a field and Allen–Feldman sums in our DFT code (101 atoms): 713 s on 16 vCPUs (AMD EPYC)."]}